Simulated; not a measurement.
{"formula": "Cu2MgRh4S8", "space_group": "R-3m", "property": "infrared spectrum", "method": {"name": "r²SCAN, from the harmonic vibrations at Γ and the Born charges", "program": "dft", "known_error": "In our tests of r²SCAN on 200 measured infrared and Raman lines of 41 crystals, half of the frequencies were within 1.6% and nine in ten within 7%, soft ones worst, but no intensity was compared with a measurement."}, "notes": ["By symmetry, the optical modes are 4A1g + 5Eg, seen in Raman spectra alone; 7A2u + 9Eu, seen in infrared spectra alone; and 2A1u + A2g, seen in neither.", "Only a few kinds of bond are examined in naming a mode's motion, so it may also stretch others.", "The lines are at their harmonic, transverse frequencies. Stability away from Γ wasn't calculated. Intensities are areas, averaged over directions and for a mole of the formula as it's written. A relative one has the largest as 100, and is null where symmetry forbids the line. Brackets give the direction of the field that is absorbed. Only the main shares of the kinetic energy are given.", "The remaining notes are on the crystal's structure and ground state.", "r²SCAN puts Cu's and Ag's filled d levels too high, so such a compound's gap is typically 0.6 to 1.1 eV too narrow, and can close."], "caution": "Some of these results are doubtful; see the notes after them.", "structure": {"cell": {"a": 6.958, "c": 17.733}, "sites": [["Cu", "6c", 0, 0, 0.1402], ["Mg", "3a", 0, 0, 0], ["Rh", "3b", 0, 0, 0.5], ["Rh", "9e", 0.5, 0, 0], ["S", "6c", 0, 0, 0.2643], ["S", "18h", 0.1533, 0.8467, 0.5861]], "relaxed_in": "r²SCAN", "starting_structure": "a calculated one from the Materials Project"}, "values": {"infrared_active_lines": 16, "strongest_line_cm-1": 160, "its_intensity_km_per_mol": 419, "total_intensity_km_per_mol": 2560, "highest_polar_longitudinal_frequency_cm-1": 391, "lines": [{"frequency_cm-1": 65, "symmetry": "Eu (⊥ c)", "relative_intensity": 36, "raman_active": false, "kinetic_energy": "Cu 72%, Mg 17%"}, {"frequency_cm-1": 74, "symmetry": "Eg", "relative_intensity": null, "raman_active": true, "kinetic_energy": "Cu 98%"}, {"frequency_cm-1": 106, "symmetry": "Eu (⊥ c)", "relative_intensity": 39, "raman_active": false, "kinetic_energy": "Rh 44%, Mg 24%, S 23%"}, {"frequency_cm-1": 123, "symmetry": "A1u", "relative_intensity": null, "raman_active": false, "kinetic_energy": "Rh 75%, S 25%"}, {"frequency_cm-1": 147, "symmetry": "A2u (∥ c)", "relative_intensity": 12, "raman_active": false, "kinetic_energy": "Cu 61%, Rh 21%"}, {"frequency_cm-1": 160, "symmetry": "Eu (⊥ c)", "relative_intensity": 100, "raman_active": false, "kinetic_energy": "Rh 53%, Mg 33%"}, {"frequency_cm-1": 170, "symmetry": "A1g", "relative_intensity": null, "raman_active": true, "kinetic_energy": "Cu 86%"}, {"frequency_cm-1": 197, "symmetry": "Eu (⊥ c)", "relative_intensity": 16, "raman_active": false, "kinetic_energy": "Rh 72%, S 18%"}, {"frequency_cm-1": 201, "symmetry": "A2u (∥ c)", "relative_intensity": 4, "raman_active": false, "kinetic_energy": "Rh 85%"}, {"frequency_cm-1": 212, "symmetry": "Eu (⊥ c)", "relative_intensity": 7, "raman_active": false, "kinetic_energy": "Rh 90%"}, {"frequency_cm-1": 258, "symmetry": "Eg", "relative_intensity": null, "raman_active": true, "kinetic_energy": "S 99%", "motion": "stretches Rh–S and Cu–S"}, {"frequency_cm-1": 259, "symmetry": "A2g", "relative_intensity": null, "raman_active": false, "kinetic_energy": "S 100%", "motion": "stretches Rh–S"}, {"frequency_cm-1": 262, "symmetry": "A2u (∥ c)", "relative_intensity": 10, "raman_active": false, "kinetic_energy": "Rh 95%", "motion": "stretches Rh–S"}, {"frequency_cm-1": 272, "symmetry": "Eu (⊥ c)", "relative_intensity": 29, "raman_active": false, "kinetic_energy": "S 75%, Rh 25%", "motion": "stretches Rh–S"}, {"frequency_cm-1": 280, "symmetry": "Eg", "relative_intensity": null, "raman_active": true, "kinetic_energy": "S 100%", "motion": "stretches Rh–S"}, {"frequency_cm-1": 286, "symmetry": "A1u", "relative_intensity": null, "raman_active": false, "kinetic_energy": "S 75%, Rh 25%", "motion": "stretches Rh–S"}, {"frequency_cm-1": 294, "symmetry": "A2u (∥ c)", "relative_intensity": 54, "raman_active": false, "kinetic_energy": "S 81%, Rh 18%", "motion": "stretches Rh–S"}, {"frequency_cm-1": 296, "symmetry": "Eg", "relative_intensity": null, "raman_active": true, "kinetic_energy": "S 99%", "motion": "stretches Rh–S"}, {"frequency_cm-1": 300, "symmetry": "A1g", "relative_intensity": null, "raman_active": true, "kinetic_energy": "S 93%", "motion": "stretches Rh–S and Cu–S"}, {"frequency_cm-1": 302, "symmetry": "Eu (⊥ c)", "relative_intensity": 83, "raman_active": false, "kinetic_energy": "S 76%, Rh 23%", "motion": "stretches Rh–S"}, {"frequency_cm-1": 311, "symmetry": "Eu (⊥ c)", "relative_intensity": 55, "raman_active": false, "kinetic_energy": "S 89%", "motion": "stretches Rh–S"}, {"frequency_cm-1": 315, "symmetry": "A2u (∥ c)", "relative_intensity": 29, "raman_active": false, "kinetic_energy": "S 57%, Rh 21%, Mg 20%", "motion": "stretches Rh–S"}, {"frequency_cm-1": 349, "symmetry": "Eg", "relative_intensity": null, "raman_active": true, "kinetic_energy": "S 100%", "motion": "stretches Rh–S"}, {"frequency_cm-1": 364, "symmetry": "Eu (⊥ c)", "relative_intensity": 44, "raman_active": false, "kinetic_energy": "S 71%, Rh 29%", "motion": "stretches Rh–S"}, {"frequency_cm-1": 366, "symmetry": "A2u (∥ c)", "relative_intensity": 85, "raman_active": false, "kinetic_energy": "Mg 59%, S 32%"}, {"frequency_cm-1": 366, "symmetry": "A1g", "relative_intensity": null, "raman_active": true, "kinetic_energy": "S 100%", "motion": "stretches Rh–S"}, {"frequency_cm-1": 390, "symmetry": "A2u (∥ c)", "relative_intensity": 7, "raman_active": false, "kinetic_energy": "S 78%", "motion": "stretches Cu–S and Rh–S"}, {"frequency_cm-1": 398, "symmetry": "A1g", "relative_intensity": null, "raman_active": true, "kinetic_energy": "S 93%", "motion": "stretches Cu–S and Rh–S"}]}, "ground_state": {"method": "r²SCAN", "program": "dft", "energy_above_hull_meV_per_atom": 59, "magnetic_order": "none"}, "notes_on_the_results": {"notes": ["The second strongest line, at 366 cm⁻¹, is 85% as strong as the strongest, so a small error could make them change places.", "The Born charges, as means over directions and each element's atoms, are 0.14 for Cu, 3.22 for Mg, 1.19 for Rh and −1.03 for S. A line's dipole needn't follow from the mean Born charges, since their principal values run from 2.46 to 3.59 for Mg, from 0.68 to 3.20 for Rh and from −2.01 to 0.02 for S.", "The remaining notes are on the crystal's structure and ground state.", "Learned potentials relaxed some other structures of this formula and put them higher, and DFT didn't calculate them, so one may still be lower."]}, "run_times": {"this_property": ["r²SCAN DFPT Γ-point phonons, permittivity and Born charges with their ground state (15 atoms, 196 k-points, 8×8×8 k-mesh for the density and further k-points of its own for the field's response): 2.8 min on 16 vCPUs (Intel Xeon)."]}}